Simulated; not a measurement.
{"step": "Ni(CH3N(CH3)CH2CHN(CH3)CH3)* → Ni* + CH3N(CH3)CH2CHN(CH3)CH3*", "face": "δ-Ni₂Si(100)", "about": "Part of a network of reactions for the thermal atomic layer deposition of Ni2Si on itself. The slab was cut from the crystal at rev-vdW-DF2's lattice (a = 5.016, b = 3.715, c = 7.040 Å), and is 6.9 Å thick, with its lowest 44% of atoms held and Ni outermost. In rev-vdW-DF2 it had the lowest surface energy, by only 1 to 3%, of 57 endings of 9 low-index faces that aren't polar, each in its smallest cell, at chemical potentials midway between those of the film's equilibria with its two neighbouring solids. In rev-vdW-DF2's tests of this slab with Cl, CO and an adatom, a finer k-mesh than the energies' moved an energy of adsorption by up to 0.007 eV (0.5%), a wider cell (where the site was the same) by 0.009 eV (0.7%), and more held layers by 0.07 eV (5.0%), where the percentages are of those energies' mean size. The film is taken to be this form of the crystal, though it may grow in another, or be amorphous.", "method": "Plane-wave PAW DFT in our DFT code. rev-vdW-DF2 made the structures and vibrations, from starts that learned potentials proposed, and r²SCAN+rVV10, optB88-vdW and RPBE are single points on those structures. optB88-vdW is close kin to rev-vdW-DF2, so their agreement shows little, and RPBE has no dispersion, so it binds large fragments too weakly. A star marks what is adsorbed. Each fragment is alone in its cell on a clean face, where a film that grows is crowded and rough. Energies are electronic, with no zero-point energy unless they say so. The slab is Ni48Si24, with its lowest 32 atoms held, in a cell of 1.05 nm² by 25 Å, with a dipole correction. Its k-mesh is 2×2 shifted for structures and 3×3 for energies, which are extrapolated from a Gaussian smearing of 0.2 eV. Each energy had a search for lower electronic states. rev-vdW-DF2's also tested for a magnet, and the other methods have spin only where it found one. Wavenumbers are with the slab held still, so by the reduced mass the stretch of a bond to one of its atoms is too low, by up to about half where that atom is much the lighter. Reactants and products are each at their lowest found, and apart, from runs that aren't among those timed here. Atoms count as bonded within 1.22 times the sum of their covalent radii plus 0.1 Å, and hollows of different stacking aren't told apart.", "search": "The learned potential PET-MAD began 32 scans, and refined the lowest, which it also tried at 24 other places. Another learned potential climbed from 32 copies of the lowest tops. DFT tried 1 of the lowest paths, and a lower one may exist. Moves between sites and conformers are taken to be faster than the step. One calculator jumped between all these structures, which is the likely cause of any warning on its trajectory's energy.", "known_errors": ["Against 15 barriers of small molecules on Ru, Rh, Ir and NiAl, derived from measurements (three are those of functionals that match molecular beams, one of them RPBE), the mean absolute error was 0.41 eV (46% of the mean size) in rev-vdW-DF2, 0.50 (55%) in r²SCAN+rVV10, 0.35 (39%) in optB88-vdW and 0.16 (18%) in RPBE. On average rev-vdW-DF2 put the 7 from the gas 0.56 eV (77%) too low, the 5 splittings on the surface 0.29 eV (31%) too low and the 3 recombinations 0.28 eV (22%) too high. In rev-vdW-DF2, 29 differences between them of over 0.2 eV (0.87 on average) were 58% off, and 86% had the right sign. So rev-vdW-DF2 missed our pass mark (0.2 eV and 25%, with differences under 50% off and 85% right in sign). RPBE met it. Trends between faces are barely tested. No measured case had a halogen, a precursor or a large ligand, or was on Mo or a silicide.", "In all 26 whole reactions that were checked against tabulated enthalpies (of metal halides, carbonyls and RuO₄), all four methods put the way from the gaseous precursor to the film too far uphill, by a mean 1.6 to 1.9 eV a molecule (47% to 57% of the mean size). Their spread doesn't show this error, and how it's shared among the steps is unknown.", "A random 162 steps were searched again on PET-MAD alone, about three times as hard and from another seed. In rev-vdW-DF2 its top was over 0.1 eV lower (about 14% of a typical barrier) in 24, and that much higher in 11. Only 10 of the lower ones were converged saddles that lead to the products, and those were at most 0.5 eV lower.", "As a test of the program alone, VASP made r²SCAN+rVV10 single points on the same structures for 1099 steps of smaller fragments without spin. Its barriers differed from our DFT code's by a mean 0.004 eV (0.6% of their mean size), and by at most 0.03."], "outcome": "The top is a saddle that was converged on DFT's forces, with a negative curvature along its mode. DFT relaxations from its two sides gave the structures before and after it. Those could stop at 0.05 eV/Å, so either may be a shelf and no true minimum.", "top_above_the_reactants_eV": {"rev-vdW-DF2": 0.76, "r²SCAN+rVV10": 0.86, "optB88-vdW": 0.7, "RPBE": 0.67, "range": "0.19 eV, 25% of their mean size (0.16 eV without RPBE)"}, "reaction_energy_eV": {"rev-vdW-DF2": 0.11, "r²SCAN+rVV10": 0.15, "optB88-vdW": 0.1, "RPBE": 0.08, "range": "0.07 eV, 64% of their mean size (0.05 eV without RPBE)", "signs": "agree"}, "rates": {"about": "By transition-state theory, at kT/h over the highest in free energy of the top and the two sides, with no tunnelling, diffusion or count of equivalent paths. Where two fragments meet, a constant is per site, and is to be multiplied by both coverages. The adsorbate's atoms vibrate harmonically on a rigid slab, with imaginary modes and those under 50 cm⁻¹ raised to that, which understates the entropy of what is loosely bound.", "°C": [200, 300, 400], "forward": {"rev-vdW-DF2_zero_point_change_to_the_top_eV": -0.06, "rev-vdW-DF2_prefactor_over_the_top_at_300_°C_per_s": "8.9e+12", "log10_rate_constant_per_s": {"rev-vdW-DF2": [5.4, 6.8, 7.7], "r²SCAN+rVV10": [4.4, 5.9, 7.0], "optB88-vdW": [6.0, 7.3, 8.2], "RPBE": [6.4, 7.6, 8.4], "range": [2.0, 1.7, 1.4], "range_without_RPBE": [1.6, 1.4, 1.2]}}, "backward": {"rev-vdW-DF2_zero_point_change_to_the_top_eV": -0.06, "rev-vdW-DF2_prefactor_over_the_top_at_300_°C_per_s": "1.3e+13", "log10_rate_constant_per_s": {"rev-vdW-DF2": [6.7, 7.9, 8.7], "r²SCAN+rVV10": [6.1, 7.4, 8.3], "optB88-vdW": [7.2, 8.3, 9.0], "RPBE": [7.4, 8.5, 9.2], "range": [1.3, 1.1, 0.9], "range_without_RPBE": [1.1, 0.9, 0.7]}}}, "in_rev-vdW-DF2": {"apart": {"Ni(CH3N(CH3)CH2CHN(CH3)CH3)*": "Ni to 4 Ni and 3 Si; N to 1 Ni", "Ni*": "Ni to 4 Ni and 3 Si", "CH3N(CH3)CH2CHN(CH3)CH3*": "N to 1 Ni (×2); C to 1 Ni"}, "along_the_path": {"before": {"eV_against_the_top_on_the_structures_mesh": -0.28, "parting_Ni1–N6_Å": 2.08, "bonded": "Ni to 3 Ni and 2 Si; C to 1 Ni; N to 1 Ni"}, "top": {"eV_against_the_top_on_the_structures_mesh": 0.0, "parting_Ni1–N6_Å": 2.95, "bonded": "Ni to 4 Ni and 3 Si; C to 1 Ni; N to 1 Ni"}, "after": {"eV_against_the_top_on_the_structures_mesh": -0.54, "parting_Ni1–N6_Å": 3.71, "bonded": "Ni to 4 Ni and 3 Si; C to 1 Ni; N to 1 Ni"}}, "at_the_top": {"bonds_to_the_slab_Å": {"Ni1–Si(s)": [2.3, 2.3, 2.73], "Ni1–Ni(s)": [2.36, 2.52, 2.54, 2.64], "C11–Ni(s)": [2.0], "N16–Ni(s)": [2.05]}, "own_bonds_Å": {"C2–N6": 1.45, "N6–C7": 1.46, "N6–C11": 1.45, "C11–C13": 1.53, "C13–N16": 1.5, "N16–C17": 1.48, "N16–C21": 1.49}, "bader_charge_e": -0.1, "bader_charges_e": {"Ni1": -0.07, "C2": 0.33, "N6": -0.97, "C7": 0.33, "C11": 0.18, "C13": 0.3, "N16": -0.91, "C17": 0.29, "C21": 0.29}, "work_function_eV": {"clean": 4.95, "with_it": 3.54}, "d_band_centre_of_the_bonded_atoms_when_clean_eV": -1.58, "largest_move_of_a_slab_atom_Å": 0.33, "wavenumbers_cm-1": "89i 52 63 87 110 129 158 182 193 199 203 218 223 240 273 294 327 331 338 417 451 467 493 540 775 820 868 932 979 996 1030 1037 1059 1071 1087 1111 1127 1155 1200 1216 1251 1281 1321 1358 1384 1388 1405 1409 1416 1419 1423 1427 1432 1439 1440 1450 1454 2817 2830 2838 2877 2883 2886 2925 2964 2970 2998 3003 3005 3024 3038 3041", "structure_Å": "Ni1 0.00 0.00 0.34; C2 1.57 1.77 2.93; H3 2.33 2.11 2.22; H4 1.75 2.27 3.91; H5 1.68 0.69 3.06; N6 0.24 2.08 2.41; C7 -0.83 1.41 3.14; H8 -1.78 1.48 2.59; H9 -0.58 0.34 3.21; H10 -0.97 1.80 4.17; C11 0.09 3.46 1.98; H12 0.90 4.06 2.43; C13 -1.27 4.04 2.36; H14 -2.09 3.50 1.86; H15 -1.41 3.91 3.45; N16 -1.51 5.49 2.09; C17 -0.43 6.31 2.70; H18 -0.31 6.05 3.77; H19 0.51 6.15 2.16; H20 -0.70 7.37 2.60; C21 -2.79 5.84 2.77; H22 -3.60 5.22 2.37; H23 -2.71 5.68 3.86; H24 -3.03 6.90 2.57; Ni(s) -0.22 -0.25 -2.00; Ni(s) 1.44 1.51 -1.28; Si(s) -1.79 -1.97 -0.31; Si(s) -0.76 1.94 -0.65; Si(s) 2.02 -0.66 -0.53; Ni(s) -2.30 0.21 -0.67; Ni(s) 0.40 -2.29 -0.70; Ni(s) 0.70 3.58 0.08; Ni(s) -1.79 6.00 0.13"}}, "run_times": ["a search for a fragment's poses with the learned potential PET-MAD (96 atoms): 858 s on 16 vCPUs (Intel Xeon).", "a search for a step's saddles with the learned potential PET-MAD (96 atoms): 2,307 s on 16 vCPUs (Intel Xeon).", "rev-vdW-DF2 search for a saddle and its ends in our DFT code, with the learned potential PET-MAD choosing the steps (96 atoms): 430 s on 16 vCPUs (AMD EPYC).", "rev-vdW-DF2 relaxation of a slab in our DFT code (72 atoms): 23 s on 16 vCPUs (AMD EPYC).", "rev-vdW-DF2 single point on a slab in our DFT code, with a search for lower electronic states, 3 runs (72 to 96 atoms): 17 to 401 s each on 16 vCPUs (AMD EPYC).", "r²SCAN+rVV10 single point on a slab in our DFT code, with a search for lower electronic states, 2 runs (72 to 96 atoms): 100 to 518 s each on 16 vCPUs (AMD EPYC, Intel Xeon).", "optB88-vdW single point on a slab in our DFT code, with a search for lower electronic states, 2 runs (72 to 96 atoms): 37 to 74 s each on 16 vCPUs (AMD EPYC, Intel Xeon).", "RPBE single point on a slab in our DFT code, with a search for lower electronic states, 2 runs (72 to 96 atoms): 30 to 50 s each on 16 vCPUs (AMD EPYC).", "searches for saddles and their ends with a learned potential, and not DFT (96 atoms): 12 s on one shared H100.", "rev-vdW-DF2 force constants of an adsorbate by finite differences in our DFT code, 4 runs (96 atoms): 558 to 1,035 s each on 16 vCPUs (AMD EPYC, Intel Xeon)."]}